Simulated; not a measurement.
{"formula": "Ag2InGaSe4", "space_group": "I-4", "property": "point defect", "of": {"defect": "Mg on In's site"}, "method": {"name": "HSE06 supercell at one k-point, with the atoms held where r²SCAN+rVV10 left them after a search in PBEsol, and corrected for its size", "program": "VASP 6.6.1, with our DFT code for the band gap and the permittivities, and pydefect 0.10.1 for the correction"}, "notes": ["Charges from +1 to −1 were calculated, in a supercell of 48 atoms whose images lie 11.1 Å apart. There, at one mean-value k-point, away from Γ, VASP relaxed eight defect structures with PBEsol, and then, with r²SCAN+rVV10, the best at each charge that the defect held. A relaxation stops, often at its first step in the second functional, once it is predicted to gain under 4 meV more in the first or 8 meV in the second, and that gain is counted. One that runs out of steps may have up to 50 meV left. The size correction (after Kumagai and Oba) uses a static permittivity of 10.7 to 11.0 by axis.", "Only the nearest neighbours are listed, so longer bonds may be left out.", "A shallow level's depth isn't the hybrid's own, since the model takes its mass and permittivity from the study in r²SCAN.", "The remaining notes are on the crystal's structure and ground state.", "r²SCAN+rVV10 puts Cu's and Ag's filled d levels too high, so such a compound's gap is typically 0.6 to 1.1 eV too narrow, and can close."], "caution": "Some of these results are doubtful; see the notes after them.", "values": {"host_band_gap_eV": 1.18, "stable_charges": [0, -1], "transition_levels": [{"charges": "0/-1", "above_valence_band_eV": 0.05, "below_conduction_band_eV": 1.13, "kind": "shallow acceptor"}]}, "structure": {"cell": {"a": 6.048, "c": 11.377}, "sites": [["Ag", "2a", 0, 0, 0], ["Ag", "2c", 0, 0.5, 0.25], ["In", "2b", 0, 0, 0.5], ["Ga", "2d", 0, 0.5, 0.75], ["Se", "8g", 0.2316, 0.2643, 0.6312]], "relaxed_in": "r²SCAN+rVV10", "starting_structure": "a calculated one from the Materials Project"}, "ground_state": {"method": "r²SCAN+rVV10", "program": "our DFT code", "energy_above_hull_meV_per_atom": 1, "magnetic_order": "none"}, "notes_on_the_results": {"notes": ["VASP then ran HSE06 on two of the defect's structures and on the perfect cell, with the atoms held. Those are the states that were stable in r²SCAN or might become so, and the hybrid hasn't tested any other charge. The valence-band top is the perfect cell's highest level, moved by r²SCAN's step from its k-point to the true top, and the gap of 1.2 eV is HSE06's by our DFT code.", "As the Fermi level rises through the gap, the defect's charge goes from 0 to −1. (0/−1) is shallow: no deeper state of its hole was found, and a hydrogen-like model with a calculated band mass of 0.43 free-electron masses binds it by roughly 0.05 eV. No positive state was found to be stable in the gap.", "Counting from the valence-band top, the study from r²SCAN+rVV10's energies, in the same gap, has (0/−1) shallow, about 0.05 eV from the valence-band top by a hydrogen-like model.", "At a charge of −1, it has 4 Se at 2.54 Å, where In had 4 Se at 2.60 Å.", "In HSE06 some of the charge is in a band at a charge of 0, so that state is left out.", "These further numbers aren't settled. A state at a charge of 0 isn't counted, since some of the charge is in a band. If it is counted, then by HSE06's own states, at 0 and −1, (0/−1) lies 0.06 eV above the valence-band top. The energy of so spread a hole depends on the cell. At its one k-point, the perfect crystal's highest filled level lies 0.22 eV below the valence-band top, and the hole gains up to 0.10 eV by exchange with itself."], "on_the_method": {"known_error": "Only two deep acceptors' levels were checked, which were 0.06 and 0.13 eV deeper than measured."}}, "run_times": {"this_property": ["Our DFT code, r²SCAN single point, 2 runs (8 atoms): 7 s (4×4×4 k-mesh) and 19 s (200 k-points) on 4 vCPUs (AMD EPYC).", "Our DFT code, r²SCAN single point with band energies, 2 runs (8 atoms, 5×5×5 k-mesh): 12 s (bands at 3 k-points) and 23 s (bands at 97 k-points) on 4 vCPUs (AMD EPYC).", "Our DFT code, HSE06 single point (8 atoms, 75 k-points): 30 s on 16 vCPUs (AMD EPYC).", "Our DFT code, r²SCAN single point with band energies (8 atoms, 5×5×5 k-mesh, bands at 4 k-points): 10 s on 4 vCPUs (AMD EPYC).", "Our DFT code, r²SCAN DFPT Γ-point phonons, permittivity and Born charges with their ground state (8 atoms, 200 k-points, further k-points of its own for the field's response): 5.1 min on 4 vCPUs (Intel Xeon 6975P-C).", "pydefect, finite-size charge corrections, 8 runs: 2 to 4 s each on 4 vCPUs (Intel Xeon), summing to 23 s.", "Its runs, timed or not, include those on the perfect crystal, and the semilocal search for the defect's structures."]}}